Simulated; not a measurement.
{"formula": "Sc2SbTe", "space_group": "R-3m", "property": "optical response and colour of a metal", "method": {"name": "r²SCAN+rVV10", "program": "dft", "known_error": "In our tests on 21 metals, its reflectance near 633 nm missed the measured one by 4 percentage points in the median, but by 19 to 28 in copper, TiN and AuAl₂, and in an earlier test by 38 in VN."}, "notes": ["The spectrum is that of independent particles, without local fields or spin–orbit coupling. The free electrons' damping isn't calculated, but taken as 0.1 eV. The transitions between bands are smeared by 0.1 eV, and their lifetimes, which would smooth peaks and dips, are left out.", "A reflectance is a flat surface's at normal incidence, and the colour is that of its mirror reflection in daylight. They and ε are means over polarisations. The film is free-standing and has that mean ε, and the sunlight is AM1.5G. The sphere is far smaller than the wavelength, and a value for a range is a mean over photon energy.", "The lowest plasmon is taken as the first energy at which ε₁ rises through zero with an ε₂ under 2, or under 5 if that zero is sharp. The strongest peak of energy loss can lie far higher. Over 8 eV ε₁ often grazes zero, so the plasmon can be many eV wide, and another zero could have counted. Its energy hasn't been tested against measurement."], "caution": "The crystal's structure or ground state is in some doubt; see the notes after the results.", "values": {"unscreened_plasma_energy_of_free_electrons_eV": 4.14, "least_unscreened_plasma_energy_over_polarisations_eV": 3.89, "polarisation_of_plasmon_and_onset": "none, as they are those of the mean ε", "lowest_plasmon_eV": 16.2, "interband_onset_eV": null, "reflectance_percent": {"450 nm": 35, "550 nm": 35, "633 nm": 33, "650 nm": 33}, "permittivity_at_633_nm": {"ε1": 6.8, "ε2": 8.4}, "interband_ε2": {"0.5 eV": 7.7, "0.75 eV": 3.3, "1 eV": 4.4, "1.25 eV": 6.5, "1.5 eV": 7.4, "2 eV": 8.3, "3 eV": 9.6, "5 eV": 7.5}, "colour_CIELAB": {"L*": 66, "a*": -2, "b*": 0, "C*": 2}, "sunlight_absorbed_by_an_opaque_piece_percent": 60, "daylight_through_a_10_nm_film_percent": 42, "width_of_hyperbolic_range_eV": 0.0, "absorption_of_a_small_sphere_in_water_um2_per_um3": {"400 to 700 nm": 13, "700 to 1350 nm": 11}, "mean_interband_ε2_from_800_to_2500_nm": 5.4}, "structure": {"cell": {"a": 4.142, "c": 20.368}, "sites": [["Sc", "6c", 0, 0, 0.2542], ["Sb", "3a", 0, 0, 0], ["Te", "3b", 0, 0, 0.5]], "relaxed_in": "r²SCAN+rVV10", "starting_structure": "a calculated one from the Alexandria database"}, "ground_state": {"method": "r²SCAN+rVV10", "program": "dft", "energy_above_hull_meV_per_atom": 34, "magnetic_order": "none"}, "notes_on_the_results": {"notes": ["The free electrons' plasma energy is 4.14 eV (4.3 across c and 3.9 along c). The mean ε₁ first rises through zero at 1.08 eV, but with an ε₂ of 6.3 that is too damped to count as a plasmon. The lowest zero that is sharp, or has little loss, is the plasmon at 16.20 eV.", "Up to 8 eV, the mean ε₂ of the transitions between bands has local peaks of 12 at 4.1 eV, 8.6 at 6.1 eV and 7.4 at 7.0 eV. It is already over 1 at 0.3 eV, the lowest energy that is looked at, so no onset is given. A clear window, in which it stays under 1 just above the plasmon, is looked for only where the plasmon lies under 5 eV.", "Between 0.5 and 5 eV, a small sphere of it in water absorbs with its most prominent peak at 0.99 eV, where its cross-section for each volume is 17 μm² per μm³ and ε is −3.5 + 5.7i for the polarisation that absorbs most. By 5 eV that cross-section has risen further, to 61. The sphere's plasmon needs ε₁ near −3.5 and a small ε₂.", "From 5.11 eV to 5.54 eV, ε₁ is negative for one polarisation and positive for another, and that is the widest of several such stretches. But to count as hyperbolic it has to be larger in size than ε₂ in both, and no such range is 0.05 eV wide. Within that stretch it comes nearest at 5.35 eV, where ε is −0.61 + 6.7i across c and 0.58 + 6.3i along c.", "The remaining notes are on the crystal's structure and ground state.", "The crystal lies 34 meV per atom above another structure of this formula, one built by analogy with a form of Sc₂CTe, in space group P6_3/mmc."]}, "run_times": {"this_property": ["r²SCAN+rVV10 single point with independent-particle optics (4 atoms, 784 k-points, 39 empty bands): 13 min on 4 vCPUs (AMD EPYC)."]}}